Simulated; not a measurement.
{"formula": "BeAl2O4", "space_group": "Pnma", "property": "the gap in a hybrid whose share of exact exchange follows the crystal's screening", "method": {"name": "a dielectric-dependent hybrid, starting from the crystal as relaxed in r²SCAN", "program": "dft", "run_in": "DD-r²SCANH", "in_general": "DD-r²SCANH is r²SCAN with a share 1/ε∞ of exact exchange at every range. Elements beyond Ni bring spin–orbit coupling, except beside some lanthanides. Zero-point motion, narrowing wide gaps by up to 1 eV, is omitted. Allowing for both, over 39 solids (Riemelmoser et al., 2026, Nat. Commun. 17, 8323) its mean error was 0.1 eV for gaps under 4.5 eV and 0.4 above. HSE06 rivals it only below 2 eV. The DFT code gives the permittivity and the levels, and our own scripts find the band edges among them.", "caveats": ["This hybrid has no fitted number, but its authors chose r²SCAN as its base by agreement with measured band gaps, and this crystal may have been among those compared."]}, "notes": ["The DFT code calculated the crystal as relaxed in r²SCAN, with no atom moved, in the dielectric-dependent hybrid DD-r²SCANH, which here is r²SCAN with 33.5% exact exchange at every range."], "structure": {"cell": {"a": 9.403, "b": 5.473, "c": 4.422}, "sites": [["Be", "4c", 0.0925, 0.25, 0.4328], ["Al", "4a", 0, 0, 0], ["Al", "4c", 0.2726, 0.25, 0.9949], ["O", "4c", 0.0903, 0.25, 0.7868], ["O", "4c", 0.4333, 0.25, 0.241], ["O", "8d", 0.1632, 0.0157, 0.2568]], "relaxed_in": "r²SCAN", "starting_structure": "a measured one from the Crystallography Open Database"}, "values": {"band_gap_by_DD-r²SCANH_in_eV": 10.47, "excess_of_the_least_direct_gap_over_the_band_gap_by_DD-r²SCANH_in_eV": 0, "electronic_permittivity_by_r²SCAN": 2.99}, "notes_on_the_results": {"notes": ["That share is the inverse of the electronic permittivity, which by perturbation theory in r²SCAN is 2.99, the mean of the principal values 2.98, 2.98 and 3.00.", "Band gap in DD-r²SCANH, without spin–orbit coupling: 10.47 eV, direct, at Γ.", "DD-r²SCANH tends to overestimate gaps over 10 eV. In four solids to which it gives 13 to 23 eV, it lies 0.2 to 1.7 eV above the measured gaps, or 0.2 to 1.5 with zero-point motion allowed for (Riemelmoser et al., 2026, Nat. Commun. 17, 8323)."]}, "run_times": {"this_calculation": ["r²SCAN DFPT permittivity and Born charges with their ground state (28 atoms, 48 k-points): 3.1 min on 16 vCPUs (Intel Xeon).", "r²SCAN-based global hybrid single point with band energies (28 atoms, 30 k-points, bands at 4 k-points): 53 s on 16 vCPUs (AMD EPYC).", "Together these used 64 vCPU-minutes."]}}